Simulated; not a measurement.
{"formula": "MgAl2O4", "space_group": "Fd-3m", "property": "spin–orbit splittings at the band edges", "method": {"name": "r²SCAN with spin–orbit coupling", "program": "dft", "known_error": "In our tests on 11 semiconductors with no atom heavier than tellurium, r²SCAN's split-off energies were typically 5% under the measured ones (in Carrier and Wei, arXiv:cond-mat/0403409), while its gaps are usually too narrow, and its spin splittings have had only one test against measurement (Sakano et al., arXiv:1205.3005)."}, "notes": ["The bands, and so the gap, were made self-consistent with spin–orbit coupling, with no atom moved.", "The crystal has an inversion, which with time reversal keeps every level twofold, so no band's spins are split.", "Coordinates of k are in the reciprocal axes of the conventional cell.", "The remaining notes are on the crystal's structure and ground state.", "The gap in r²SCAN is typically 20 to 30% too narrow, by our tests."], "structure": {"origin_choice": 2, "cell": {"a": 8.084}, "sites": [["Mg", "8a", 0.125, 0.125, 0.125], ["Al", "16d", 0.5, 0.5, 0.5], ["O", "32e", 0.2636, 0.2636, 0.2636]], "relaxed_in": "r²SCAN", "starting_structure": "a measured one from the Crystallography Open Database"}, "values": {"r²SCAN_gap_without_the_coupling_eV": 6.2, "r²SCAN_gap_with_the_coupling_eV": 6.19, "valence_top_at": "near k = (0.21, 0.21, 0)", "conduction_bottom_at": "Γ", "valence_spin_splitting_meV": 0, "valence_spin_splitting_coefficient_α_eV_Å": 0, "conduction_spin_splitting_meV": 0, "conduction_spin_splitting_coefficient_α_eV_Å": 0}, "ground_state": {"method": "r²SCAN", "program": "dft", "energy_above_hull_meV_per_atom": 0, "magnetic_order": "none"}, "notes_on_the_results": {"notes": ["Without the coupling, neither edge is a threefold level that lies clear of the other bands, so no split-off energy is given."]}, "run_times": {"this_property": ["r²SCAN+SOC single point with band energies (14 atoms, 4×4×4 k-mesh, with a search for the band edges): 20 s on 16 vCPUs (Intel Xeon)."]}}